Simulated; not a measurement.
{"formula": "ScHfPd4", "space_group": "C2/m", "property": "relaxed structure and formation energy", "method": {"name": "r²SCAN", "program": "dft", "known_error": "On alloys and other crystals with few anions or none in our tests, it missed measured formation enthalpies by 0.05 eV per atom and volumes by 1.5% on average. Its competing phases and elements may have used any of our builds. Put on one zero, their energies agreed within 0.13 meV per atom in nine of ten, but about one magnetic run in fifty ended in another state."}, "notes": ["A learned potential took the relaxation's first steps, and DFT finished it. No distortion of lower symmetry was looked for, except any that an order of spins or orbitals brings, so the crystal may be unstable against one.", "The values with spin–orbit coupling rest on a further run, with no atom moved. All the others leave it out.", "The hull is built from a list of measured and predicted phases of these elements, in the same method. Most of those were relaxed by a learned potential and then loosely by DFT, which in a few left the potential's cell as it was.", "In our tests the cohesive energies of 22 transition metals missed by 0.4 eV per atom on average, and a compound carries its elements' errors in proportion.", "The states at the Fermi level are averaged over about 0.1 eV.", "A label such as Pd1 counts that element's sites, in the structure's order.", "The formation energy is relative to hcp Sc (ferromagnetic in r²SCAN, unlike the real metal; the moments lower that metal by about 40 meV per Sc atom), hcp Hf and fcc Pd (ferromagnetic in r²SCAN, unlike the real metal; the moments lower that metal by about 10 meV per Pd atom).", "Our list of phases has no other structure of this formula, so none was compared."], "values": {"formation_energy_eV_per_atom": -0.804, "energy_above_hull_meV_per_atom": 86, "cohesive_energy_eV_per_atom": 5.27, "band_gap_eV": 0.0, "states_at_fermi_level_per_eV_per_atom": 0.58, "unenhanced_sommerfeld_coefficient_mJ_per_K2_per_mol_of_atoms": 1.36, "density_g_per_cm3": 10.69, "volume_Å3_per_atom": 16.8, "magnetic_order": "none", "formation_energy_with_spin_orbit_eV_per_atom": -0.802, "band_gap_with_spin_orbit_eV": 0.0, "states_at_fermi_level_with_spin_orbit_per_eV_per_atom": 0.58, "dimensions_of_bonding": 3, "is_polar": false, "nearest_neighbours_Å": {"Hf–Pd": 2.77, "Sc–Pd": 2.79}, "neighbours": {"Sc": "10 Pd (8 at 2.79 and 2 at 3.01 Å), 2 Hf at 3.33 Å and 2 Sc at 3.41 Å", "Hf": "10 Pd (8 at 2.77 and 2 at 3.01 Å), 2 Sc at 3.33 Å and 2 Hf at 3.41 Å", "Pd1": "2 Hf at 2.77 Å, 3 Sc (2 at 2.79 and 1 at 3.01 Å) and 9 Pd (5 at 2.85 to 2.88 and 4 at 3.29 to 3.41 Å)", "Pd2": "3 Hf (2 at 2.77 and 1 at 3.01 Å), 2 Sc at 2.79 Å and 9 Pd (5 at 2.83 to 2.86 and 4 at 3.29 to 3.41 Å)"}, "lowest_mixture_of_other_formulas": [{"formula": "HfPd3", "space_group": "P6_3/mmc", "share_of_atoms": 0.667, "formation_energy_eV_per_atom": -0.881, "structure_is_from": "the Materials Project"}, {"formula": "ScPd", "space_group": "Pm-3m", "share_of_atoms": 0.333, "formation_energy_eV_per_atom": -0.908, "structure_is_from": "the Materials Project"}], "energy_above_that_mixture_meV_per_atom": 86}, "structure": {"cell": {"a": 9.477, "b": 3.414, "c": 6.658, "beta": 110.61}, "sites": [["Sc", "2a", 0, 0, 0], ["Hf", "2c", 0, 0, 0.5], ["Pd", "4i", 0.3391, 0, 0.1725], ["Pd", "4i", 0.3391, 0, 0.6659]], "relaxed_in": "r²SCAN", "before_relaxation": {"source": "a calculated one from the Alexandria database", "space_group": "C2/m", "cell": {"a": 9.551, "b": 3.451, "c": 6.676, "beta": 110.72}, "sites": [["Sc", "2a", 0, 0, 0], ["Hf", "2c", 0, 0, 0.5], ["Pd", "4i", 0.3396, 0, 0.1733], ["Pd", "4i", 0.3396, 0, 0.6662]]}}, "notes_on_the_results": {"notes": ["No lower state came from starting with parallel or opposed spins."]}, "run_times": {"relaxation_and_ground_state": ["The learned potential PET-MAD, first guess at the structure, which DFT may not use (6 atoms): 15 s on 4 vCPUs (AMD EPYC).", "r²SCAN single point, 8 runs (6 atoms): from 11 s (400 k-points, light settings) to 31 s (972 k-points) on 4 vCPUs (Intel Xeon), summing to 2.3 min.", "r²SCAN single point, 4 runs (12 atoms, spin-polarised, light settings): from 11 s to 27 s (both of those: 200 k-points) on 16 vCPUs, summing to 86 s.", "r²SCAN relaxation (6 atoms, 450 k-points, 7 steps): 12 s on 16 vCPUs (AMD EPYC).", "r²SCAN single point with band energies (6 atoms, 480 k-points, bands at 593 k-points): 10 s on 16 vCPUs (AMD EPYC).", "r²SCAN single point with density of states (6 atoms, 225 k-points, 1,800-point k-mesh for the density of states): 8 s on 16 vCPUs (AMD EPYC).", "r²SCAN+SOC single point with density of states (6 atoms, 225 k-points, 1,800-point k-mesh for the density of states): 36 s on 16 vCPUs (Intel Xeon).", "Together these used 51 vCPU-minutes."]}}